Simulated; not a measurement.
{"formula": "KCu2TcBr8", "space_group": "P-1", "property": "Bader charges", "method": {"name": "r²SCAN+U+rVV10 (U = 3 eV on Cu), with Bader's analysis of the density", "program": "our DFT code", "known_error": "In our tests on over 100 crystals, our DFT code's and VASP's mean charges of an element differed by 0.01 e in the median, and by about 0.3 e at most, in perchlorates, where our DFT code's match a calculation with all the electrons."}, "notes": ["Sites are numbered by element in the order of the structure's list, and are given only where an element's atoms differ by 0.05 e or more.", "A Bader charge is not an oxidation state: in a salt it's usually smaller, and in an alloy it also counts how the atoms share the space.", "Our own script averages the atoms' charges, and gives any maximum of the density on a bond between two like atoms of a non-metal or metalloid to those atoms.", "The remaining notes are on the crystal's structure and ground state.", "r²SCAN+U+rVV10 can choose the wrong magnetic order, or give one to a crystal that really has none."], "caution": "The crystal's structure or ground state is in some doubt; see the notes after the results.", "structure": {"cell": {"a": 6.36, "b": 6.722, "c": 8.542, "alpha": 71.74, "beta": 80.64, "gamma": 82.97}, "sites": [["K", "1a", 0, 0, 0], ["Cu", "2i", 0.475, 0.5234, 0.8116], ["Tc", "1g", 0, 0.5, 0.5], ["Br", "2i", 0.0811, 0.5155, 0.7789], ["Br", "2i", 0.1558, 0.8424, 0.3618], ["Br", "2i", 0.3575, 0.2998, 0.4599], ["Br", "2i", 0.5029, 0.7774, 0.9551]], "relaxed_in": "r²SCAN+U+rVV10 (U = 3 eV on Cu)", "starting_structure": "a calculated one from the Alexandria database"}, "values": {"mean_charges_e": {"K": 0.87, "Cu": 0.67, "Tc": 1.41, "Br": -0.45}, "charges_of_unlike_sites_e": {"Br1": -0.49, "Br2": -0.46, "Br3": -0.39, "Br4": -0.46}, "mean_basin_volumes_Å3": {"K": 22.6, "Cu": 14.6, "Tc": 13.9, "Br": 34.0}}, "ground_state": {"method": "r²SCAN+U+rVV10", "program": "our DFT code", "energy_above_hull_meV_per_atom": 45, "magnetic_order": "antiferromagnetic"}, "notes_on_the_results": {"notes": ["The remaining notes are on the crystal's structure and ground state.", "The crystal has moments on Tc, which has no U, and in our tests on such compounds so narrow a gap in r²SCAN+U+rVV10 was typically a seventh of HSE06's."]}, "run_times": {"this_property": ["Our DFT code, r²SCAN+U+rVV10 single point with Bader charges (24 atoms, 140 k-points, spin-polarised): 3.0 min on 16 vCPUs (Intel Xeon)."]}}